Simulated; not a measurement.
{"formula": "V4WMo3", "space_group": "Pmmm", "property": "orbital make-up of the electronic states", "method": {"name": "r²SCAN, with Löwdin's projections of the states", "program": "our DFT code", "known_error": "In our tests on 61 crystals, our DFT code and VASP agreed within 0.05 eV on a centre and 1 point on a share nine times in ten, but another choice of orbitals often changes a share by 10 to 60% of itself, and typically moves a centre by 0.1 eV, or by 0.3 for an early metal's d and 0.7 for a metal's p."}, "notes": ["Our DFT code projects the states on free atoms' orbitals, made orthogonal by Löwdin's method, and our own script averages over energy, so counts and shares are approximate.", "A shell's centre is the mean energy of the middle 80% of its filled states, over all its element's atoms, and its marks are the means around their 10% and 90% points. Its count includes its share of the bonds, so a formally empty shell has one too.", "Energies are from the Fermi level, and states are counted down to −17 eV. A shell may have gaps between its marks, so its centre is a mean and needn't be a level. Weight in a distant band can pull a mark far out, and the centre too.", "Densities of states are of both spins, and are converged to about 5%, except beside narrow peaks and in dips. Those at the Fermi level are averaged over about 0.1 eV, so beside a steep edge they take in its tail.", "The rest of the states lies in shells that aren't named, such as most elements' outer s, or in no orbital, as between the atoms. Most metals' empty p shells aren't projected on, so their neighbours' counts and shares take in part of that weight.", "These states are calculated without spin–orbit coupling, which would split W 5d."], "values": {"filled_shells": {"V 3d": {"electrons_per_atom": 3.9, "centre_eV": -1.6, "lower_mark_eV": -3.5, "upper_mark_eV": -0.3}, "W 5d": {"electrons_per_atom": 5.0, "centre_eV": -2.2, "lower_mark_eV": -3.9, "upper_mark_eV": -0.5}, "Mo 4d": {"electrons_per_atom": 5.4, "centre_eV": -2.13, "lower_mark_eV": -3.8, "upper_mark_eV": -0.5}}, "states_at_the_fermi_level_per_eV_per_atom": 0.65, "mean_states_per_eV_per_atom_in_ranges_from_the_fermi_level": {"−1.5 to 0 eV": 1.39, "−0.3 to 0 eV": 1.04, "0 to 0.3 eV": 0.55, "0 to 1.5 eV": 0.56}, "shares_at_the_fermi_level_percent": {"V 3d": 46, "Mo 4d": 26, "W 5d": 9, "the rest": 19}, "states_at_the_fermi_level_per_eV_per_atom_of_its_element": {"V 3d": 0.6, "W 5d": 0.47, "Mo 4d": 0.45}}, "structure": {"cell": {"a": 3.062, "b": 4.326, "c": 8.646}, "sites": [["V", "1a", 0, 0, 0], ["V", "1c", 0, 0, 0.5], ["V", "2r", 0, 0.5, 0.2512], ["W", "1f", 0.5, 0.5, 0], ["Mo", "1h", 0.5, 0.5, 0.5], ["Mo", "2s", 0.5, 0, 0.2494]], "relaxed_in": "r²SCAN", "starting_structure": "a calculated one from the Alexandria database"}, "ground_state": {"method": "r²SCAN", "program": "our DFT code", "energy_above_hull_meV_per_atom": 3, "magnetic_order": "none"}, "notes_on_the_results": {"notes": ["Within 1.5 eV of the Fermi level the density of states, per eV and atom and averaged over about 0.1 eV, is highest (1.82) at −0.55 eV. It stays above half of that from −2.63 to −0.12 eV, which reaches beyond those 1.5 eV. Within 1.5 eV of the Fermi level it is lowest (0.42) at +0.50 eV."]}, "run_times": {"this_property": ["Our DFT code, r²SCAN single point with density of states (8 atoms, 384 k-points, 2,520-point k-mesh for the density of states): 20 s on 16 vCPUs (AMD EPYC)."]}}